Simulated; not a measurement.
{"formula": "HfTiSn", "space_group": "P-62m", "property": "Bader charges", "method": {"name": "r²SCAN, with Bader's analysis of the density", "program": "our DFT code", "known_error": "In our tests on over 100 crystals, our DFT code's and VASP's mean charges of an element differed by 0.01 e in the median, and by about 0.3 e at most, in perchlorates, where our DFT code's match a calculation with all the electrons."}, "notes": ["Sites are numbered by element in the order of the structure's list, and are given only where an element's atoms differ by 0.05 e or more.", "A Bader charge is not an oxidation state: in a salt it's usually smaller, and in an alloy it also counts how the atoms share the space.", "Our own script averages the atoms' charges, and gives any maximum of the density on a bond between two like atoms of a non-metal or metalloid to those atoms.", "Electrons between the atoms, as in an electride, count as an atom's unless the density has a maximum there.", "The values leave out spin–orbit coupling."], "values": {"mean_charges_e": {"Hf": 1.04, "Ti": 0.95, "Sn": -1.99}, "charges_of_unlike_sites_e": {"Sn1": -2.08, "Sn2": -1.94}, "mean_basin_volumes_Å3": {"Hf": 18.3, "Ti": 13.4, "Sn": 29.5}}, "structure": {"cell": {"a": 7.434, "c": 3.837}, "sites": [["Hf", "3f", 0.4023, 0, 0], ["Ti", "3g", 0.7445, 0, 0.5], ["Sn", "1a", 0, 0, 0], ["Sn", "2d", "1/3", "2/3", 0.5]], "relaxed_in": "r²SCAN", "starting_structure": "a calculated one from the Open Quantum Materials Database"}, "ground_state": {"method": "r²SCAN", "program": "our DFT code", "energy_above_hull_meV_per_atom": 43, "magnetic_order": "none"}, "run_times": {"this_property": ["Our DFT code, r²SCAN single point with Bader charges (9 atoms, 637 k-points): 87 s on 4 vCPUs (Intel Xeon)."]}}